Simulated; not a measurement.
{"formula": "Rb2TcI2Cl4", "space_group": "I4/mmm", "property": "magnetocrystalline anisotropy and orbital moments", "method": {"name": "r²SCAN with spin–orbit coupling, in the projected form, by second variation", "program": "dft", "known_error": "On insulators with first-row d³ or high-spin d⁵ ions in our tests, it missed the measured anisotropy by up to 0.35 meV per magnetic atom. On eight of those in the DFT code, second variation missed by up to 0.13 meV, which was half of that crystal's measured value, and gave the wrong sign for one with a tiny anisotropy. r²SCAN has no unique form for spins that can tilt. On 60 random magnets with small cells, in the DFT code but with older PAW data and coarser k-meshes, the spin–orbit part in its multicollinear form, which we trust less, differed from the projected form's by a median of 21%, and had the other sign for 6. In the projected form, second variation came within 10% of self-consistent runs for 56 of the 58 of those that had both."}, "notes": ["In the calculated order, spins are opposed in all of the Tc–Tc pairs at 7.32 Å and in none at 7.49 Å. The real crystal's pattern can be another.", "With 4d and 5d ions we have set three insulators against measurements, whose sizes are uncertain by a factor of two or three. For SrRu₂O₆ and NaOsO₃ r²SCAN gave the measured easy axis, but a smaller size, by up to about five times, or fifteen with canting left out. For (NH₄)₂ReF₆, with rubidium standing in for its ammonium, it gave about twice the size that a powder's susceptibility suggests, and the other sign.", "The anisotropy is for 0 K, and includes the dipolar energy. We haven't tested the orbital moments against measurements.", "The remaining notes are on the crystal's structure and ground state.", "Without a U, the gap in r²SCAN+rVV10 of a compound with moments on an open d shell can be several times too narrow.", "With spin–orbit coupling a gap in r²SCAN+rVV10 is usually too narrow, so it needn't be nearer the real one than the gap without.", "r²SCAN+rVV10 can choose the wrong magnetic order, or give one to a crystal that really has none."], "structure": {"cell": {"a": 7.489, "c": 10.109}, "sites": [["Rb", "4d", 0, 0.5, 0.25], ["Tc", "2a", 0, 0, 0], ["I", "4e", 0, 0, 0.2706], ["Cl", "8h", 0.2232, 0.2232, 0]], "relaxed_in": "r²SCAN+rVV10", "starting_structure": "a calculated one from the Alexandria database"}, "values": {"anisotropy_constant_MJ_per_m3": -1.41, "anisotropy_energy_meV_per_magnetic_atom": -2.5, "easy_plane_at_right_angles_to": "c", "direction_is_clear_of_the_known_error": true, "orbital_moments_μB": {"spins along c": {"Tc": -0.04, "Cl": 0.005}, "spins along a": {"Tc": 0.046, "Cl": 0.003}}}, "ground_state": {"method": "r²SCAN+rVV10", "program": "dft", "energy_above_hull_meV_per_atom": 22, "magnetic_order": "antiferromagnetic"}, "notes_on_the_results": {"notes": ["Spin–orbit coupling is added to the collinear state by second variation. In r²SCAN the spin moments within atomic spheres are Tc ±2.08, Cl ±0.05 μB. Without spin–orbit coupling, and on a rough k-mesh, the gap is about 1.8 eV.", "The spins lie in the plane at right angles to c. Along c they cost 2.50 meV per magnetic atom more, so K = −1.41 MJ/m³, to within about 0.01 from the k-points and their smearing.", "In meV per magnetic atom, the energy along a less that along c is made of −2.49 from spin–orbit coupling in second variation and −0.01 from the dipolar fields between the atoms (without a sample's shape). Half the change in each element's spin–orbit energy is Rb +0.00, Tc −0.27, I −2.18, Cl +0.11. That splits what two elements cause together equally between them, and would add up to the first part if second order were exact.", "Orbital moments are means over a site's atoms, projected on orthogonalised (Löwdin) atomic orbitals, in second variation, and positive where parallel to the atom's spin.", "The dipolar part is summed over the spin density of the run without spin–orbit coupling. It leaves out each atom's field on itself, taking an atom to be all the points that lie nearest to it.", "In its projected form, r²SCAN sees the spin density only along the direction that is being tested, so a tilt of the spins away from that direction has no exchange field.", "The finest k-mesh has 216 points, with a smearing of 0.05 eV. The directions are compared by their free energies at that smearing. The PAW data and the cutoff, of 528 eV, are the defaults of the DFT code."]}, "run_times": {"this_property": ["r²SCAN single point (18 atoms, 3×3×3 k-mesh, spin-polarised): 12 s on 8 vCPUs (Intel Xeon).", "NumPy and SciPy, dipolar sum over the spin density: 17 s on 8 vCPUs (Intel Xeon).", "r²SCAN single point with force-theorem magnetic anisotropy, continued from the converged state (18 atoms, 3×3×3 k-mesh, 6×6×6 k-mesh for the non-self-consistent bands, spin-polarised): 85 s on 8 vCPUs (Intel Xeon).", "Together these used 15 vCPU-minutes."]}}